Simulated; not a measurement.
{"formula": "Ga2O3", "space_group": "C2/m", "property": "point defect", "of": {"defect": "In on Ga's site", "site": ["Ga", "4i", 0.3413, 0, 0.1855]}, "method": {"name": "DD-RSH-CAM supercell at one k-point, with the atoms relaxed from where r²SCAN left them after a search in PBEsol, and corrected for its size, with r²SCAN's changes of energy in a larger supercell of 160 atoms", "program": "VASP 6.6.1, with our DFT code for the band gap and the permittivities, and pydefect 0.10.1 for the correction", "known_error": "This sort of defect wasn't checked systematically, but donors' levels deeper than 0.1 eV were 0.4 eV from measured ones on average, and anion vacancies' 0.2 eV; those tests had no larger supercell and no relaxation in the hybrid. This method failed a later check on impurities of many sorts, though it would have passed without the cases in Ge. It missed 6 of 24 measured levels, and we allowed at most a fifth. With each missed one put at a band edge, it was off by 19% of the gap on average, and a guess of mid-gap by 28%. That leaves out 82 more, which it hadn't settled or hadn't been run for. Of the 17 in hosts other than Ge it missed 3, and was off by 14%, against that guess's 25%."}, "notes": ["In our tests on nine oxides of Zn, Cd or main-group metals, DD-RSH-CAM's gap was always wider than the measured one, by 0.7 eV on average. So this gap may be too wide, and levels may lie nearer one edge or both than is given.", "The remaining notes are on the crystal's structure and ground state.", "The gap in r²SCAN is typically 20 to 30% too narrow, by our tests."], "caution": "Some of these results are doubtful; see the notes after them.", "values": {"host_band_gap_eV": 5.73, "stable_charges": null, "transition_levels": [{"charges": "+2/+1", "above_valence_band_eV": null, "below_conduction_band_eV": null}, {"charges": "+1/0", "above_valence_band_eV": null, "below_conduction_band_eV": null}]}, "structure": {"cell": {"a": 12.255, "b": 3.039, "c": 5.808, "beta": 103.81}, "sites": [["Ga", "4i", 0.0905, 0, 0.2948], ["Ga", "4i", 0.3413, 0, 0.1855], ["O", "4i", 0.1642, 0, 0.6092], ["O", "4i", 0.1733, 0, 0.0635], ["O", "4i", 0.4963, 0, 0.7562]], "relaxed_in": "r²SCAN", "starting_structure": "a measured one from the Crystallography Open Database"}, "ground_state": {"method": "r²SCAN", "program": "our DFT code", "energy_above_hull_meV_per_atom": 0, "magnetic_order": "none"}, "notes_on_the_results": {"notes": ["Charges from +2 to −2 were calculated, in a supercell of 80 atoms whose images lie 9.5 Å apart. There, at one mean-value k-point, away from Γ, VASP relaxed 57 defect structures with PBEsol, and then, with r²SCAN, the best at each charge that the defect held. A relaxation stops, often at its first step in the second functional, once it is predicted to gain under 4 meV more in the first or 8 meV in the second, and that gain is counted. One that runs out of steps may have up to 50 meV left. The size correction (after Kumagai and Oba) uses a static permittivity of 10.0 to 12.4 by axis. Each of two sites of Ga had its own search through the charges. The numbers here are for the site Ga2, on which the defect costs least in r²SCAN, to within 0.1 eV, in mid-gap.", "VASP then relaxed the perfect cell and three of the defect's structures in DD-RSH-CAM, on the same lattice. The perfect cell's atoms moved by up to 0.05 Å, which gained 0.13 eV, and the defect's structures were given the same moves beforehand. The valence-band top is the perfect cell's highest level, moved by r²SCAN's step from its k-point to the true top. The gap of 5.73 eV is DD-RSH-CAM's by our DFT code on r²SCAN's structure, plus the 0.06 eV by which relaxing widened it at the cell's k-point. DD-RSH-CAM's share of exact exchange falls from 100% at short range to 26% at long range, which is the inverse of the crystal's electronic permittivity, and is half way between at 0.3 Å.", "The study in r²SCAN has these doubts. A hole traps itself beside it by 0.65 eV, and in the perfect crystal by 0.68 eV, so the defect hardly binds it, and the energy and levels at a charge of +1 aren't counted. The hybrid started only from its structures, so a level beside a charge of +1 isn't settled here either.", "With r²SCAN, VASP also relaxed the states that are stable or nearly so in a larger supercell, of 160 atoms whose images lie 12.2 Å apart, and corrected them likewise. That changed their energies by −0.01 eV at +1 and −0.02 eV at 0. DD-RSH-CAM wasn't run in that cell, and its energies at those charges are given the same changes.", "As the Fermi level rises through the gap, the defect's charge seems to go from +2 to +1, then 0. (+2/+1) isn't settled, and came out 0.47 eV above the valence-band top and 5.26 eV below the conduction-band bottom. (+1/0) isn't settled, and came out 1.39 eV above the valence-band top and 4.34 eV below the conduction-band bottom. No negative state was found to be stable in the gap.", "Counting from the valence-band top, the study from r²SCAN's energies, in HSE06's gap of 4.2 eV, has (+1/0) at 0.65 eV. That puts (+1/0) 3.53 eV below HSE06's conduction-band bottom. That study's energy at a charge of +1 isn't plain r²SCAN's, whose self-interaction tends to spread a carrier. The trapped hole's energy is taken from its orbital, as calculated in the same structure without that carrier. Not all of that study's levels are settled.", "At a charge of 0, it has 6 O at 2.07 to 2.19 Å, where Ga had 6 O at 1.94 to 2.08 Å. At a charge of +1, with one unpaired electron and 78% of the atoms' spin on one O, it has 6 O at 2.07 to 2.20 Å, where Ga had 6 O at 1.94 to 2.08 Å. At a charge of +2, it has 6 O at 2.02 to 2.18 Å, where Ga had 6 O at 1.94 to 2.08 Å, and lies 0.3 Å off the site, and 2 O atoms have moved 1.0 Å off their sites.", "The defect's own relaxation in DD-RSH-CAM gained 0.14 eV at +2, 0.17 eV at +1 and 0.01 eV at 0. With self-interaction taken out, the study in r²SCAN traps a hole 0.65 eV from the valence-band top, at a charge of +1. Methods can differ by half an eV or more on such a carrier, even on one structure.", "The following capture's numbers are only for information, and aren't settled, since its level isn't. At a charge of +1 the defect can capture an electron from the conduction-band bottom, which frees 4.34 eV. The atoms then move, by 2.8 amu^½ Å in mass-weighted distance, and give 1.47 eV to phonons, so the emission peaks at 2.86 eV. Of that relaxation, 0.32 eV is the correction for the cell's size, mostly for the ions' polarisation beyond it. The motion and its forces are only those within the cell. By the forces that set off that motion, the phonons' mean energy is 53 meV, and so the Huang–Rhys factor is 28. That makes the band 0.66 eV wide at half its height in the cold, and 0.75 eV at 300 K. The two states' parabolas cross 1.4 eV up, which is the classical barrier to capture without light. Any error in DD-RSH-CAM's gap passes into these energies.", "The levels on the other site are only for information, and are from r²SCAN's energies in the first supercell, counted from HSE06's valence-band top. On Ga1 it costs 0.61 eV more in mid-gap, and has (+1/0) at 0.79 eV.", "An electron that might trap itself beside it wasn't sought. This In has no valence electron left to give once the defect's charge is 0, so at +2 the further holes are on the host's atoms, some of which may have formed a new bond. Only the nearest neighbours are listed, so longer bonds may be left out. An element's sites are numbered in the order in which the structure lists them."]}, "run_times": {"this_property": ["Our DFT code, r²SCAN DFPT permittivity and Born charges with their ground state (10 atoms, 96 k-points, 96-point k-mesh for the density and further k-points of its own for the field's response): 20 s on 4 vCPUs (AMD EPYC 9R45).", "Our DFT code, RPA@r²SCAN dielectric matrix at one q-point with its ground state (10 atoms, 6 k-points, 943 empty bands, 150 eV screening cutoff): 6 s on 16 vCPUs (AMD EPYC).", "Our DFT code, DD-RSH-CAM single point (10 atoms, 72 k-points): 25 s on 16 vCPUs (AMD EPYC).", "Our DFT code, DD-RSH-CAM's screened stand-in single point with band energies (10 atoms, 72 k-points, bands at 5 k-points): 52 s on 16 vCPUs (AMD EPYC).", "Our DFT code, r²SCAN single point (10 atoms, 96 k-points): 14 s on 4 vCPUs (Intel Xeon).", "Our DFT code, HSE06 single point with band energies (10 atoms, 72 k-points, bands at 5 k-points): 32 s on 16 vCPUs (Intel Xeon).", "Our DFT code, r²SCAN single point with band energies (10 atoms, 200 k-points, bands at 4 k-points): 5 s on 4 vCPUs (Intel Xeon).", "Our DFT code, r²SCAN DFPT Γ-point phonons, permittivity and Born charges with their ground state (10 atoms, 96 k-points, 96-point k-mesh for the density and further k-points of its own for the field's response): 20 s on 16 vCPUs (Intel Xeon).", "pydefect, finite-size charge corrections, 67 runs: 2 to 4 s each on 4 vCPUs, summing to 2.7 min.", "Its runs, timed or not, include those on the perfect crystal, and the semilocal search for the defect's structures."]}}